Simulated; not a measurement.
{"formula": "Rh5IrZn6", "space_group": "Cmmm", "property": "electric field gradients and quadrupole couplings", "method": {"name": "r²SCAN", "program": "dft", "known_error": "In our tests on 74 crystals, 83 quadrupole couplings of various elements lay typically 10% from the measured ones, and within 25% four times in five, though small ones can be far off."}, "notes": ["Spin–orbit coupling is left out, which can move the gradients at and beside Ir. In our tests it moved some heavy elements' by next to nothing, and Bi's in Bi₂Se₃ by over half."], "caution": "Some of these results are doubtful; see the notes after them.", "structure": {"cell": {"a": 4.226, "b": 12.678, "c": 5.976}, "sites": [["Rh", "2a", 0, 0, 0], ["Rh", "4i", 0, 0.3326, 0], ["Rh", "4j", 0, 0.334, 0.5], ["Ir", "2d", 0, 0, 0.5], ["Zn", "4l", 0, 0.5, 0.2478], ["Zn", "8n", 0, 0.1671, 0.2501]], "relaxed_in": "r²SCAN", "starting_structure": "a calculated one from the Alexandria database"}, "values": {"sites": null}, "ground_state": {"method": "r²SCAN", "program": "dft", "energy_above_hull_meV_per_atom": 15, "magnetic_order": "none"}, "notes_on_the_results": {"notes": ["The gradients are for atoms at rest. Vzz is the tensor's principal value of largest size, in 10²¹ V/m², and η its asymmetry. C_Q is the size of eQVzz/h, for ¹⁹¹Ir, which has spin 3/2 and Q = +816 mb (Stone, IAEA, INDC(NDS)-0833, 2021). A site's number counts its element's sites in the structure's order. None is given as a value, since a gradient at Ir didn't settle.", "The gradient at Ir didn't settle, since its Vzz of about +0.90 changes by 0.24 on a coarser mesh of k-points.", "Vzz at other sites: Rh1 −0.56, Rh2 +0.20, Rh3 +0.23 (with η = 0.81, so of unsure sign), Zn1 −0.81 (with η = 0.92, so of unsure sign), Zn2 −0.75. Vzz at Rh3 is unsure, since it changes much with the k-points.", "At another element's site that isn't called unsure, a coarser mesh of k-points may change the gradient by up to a quarter, or by 0.04 × 10²¹ V/m² where it is small."]}, "run_times": {"this_property": ["r²SCAN single point with electric field gradients (12 atoms, 1,152 k-points, 800 eV cutoff): 56 s on 16 vCPUs (AMD EPYC).", "r²SCAN single point with electric field gradients (12 atoms, 540 k-points, 800 eV cutoff): 96 s on 4 vCPUs (AMD EPYC).", "Together these used 21 vCPU-minutes."]}}